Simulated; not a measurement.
{"formula": "Sc3Zn2In", "space_group": "P4/mmm", "property": "magnetic moments under pressure", "method": {"name": "r²SCAN, from cells of slightly less and more volume with the shape and atoms relaxed, at 0 K", "program": "dft", "known_error": "In our tests of r²SCAN on three strongly magnetic metals, the net moment's fall with pressure was within 12% of the measured one in two of them, but three times too small in YFe₂, and in 29 crystals whose d ln m/d ln V was 1 or more, another meta-GGA found no magnetic order in half, and typically differed by a factor of two in the rest."}, "caution": "The crystal's structure or ground state is in some doubt; see the notes after the results.", "structure": {"cell": {"a": 3.326, "c": 10.693}, "sites": [["Sc", "1a", 0, 0, 0], ["Sc", "2g", 0, 0, 0.311], ["Zn", "2h", 0.5, 0.5, 0.1506], ["In", "1d", 0.5, 0.5, 0.5]], "relaxed_in": "r²SCAN", "starting_structure": "a calculated one from the Alexandria database"}, "values": {"log_moment_slope_with_log_volume": 0.61, "hydrostatic_bulk_modulus_GPa": 78.6}, "ground_state": {"method": "r²SCAN", "program": "dft", "energy_above_hull_meV_per_atom": 0, "magnetic_order": "antiferromagnetic", "kind_of_order_is_decided_in_this_method": false}, "notes_on_the_results": {"notes": ["With 2% less and more volume (steps of 0.02 in ln V), and the shape and atoms relaxed, in the same magnetic order, the pressure changes by +1.64 and −1.50 GPa, which is a bulk modulus of 78.6 GPa. Each 1% of volume changes a by 0.33% and c by 0.33%.", "The integral of the spin density's size, which is 0.11 μB per atom, changes by −1.13% when squeezed and by +1.32% when stretched, so d ln m/d ln V is 0.61.", "The remaining notes are on the crystal's structure and ground state.", "The magnetic order is undecided, since the lowest states are too close to rank with confidence. Only some starts reach its moments, and DFT often gives such a metal moments that the real one lacks, so this one's may not be real."]}, "run_times": {"this_property": ["r²SCAN relaxation in a fixed cell, 7 runs (6 atoms, 726 k-points, spin-polarised): from 12 s to 23 s (both of those: 1 step) on 16 vCPUs (AMD EPYC), summing to 2.0 min."]}}